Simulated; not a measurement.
{"series": "β-Hydride elimination from X in GaX, in the gas", "what_changes": "the ligand X", "about": "These values are gathered from the members' own records, and the series may have further members that aren't given here. A pair of members is compared in the methods that have both. The methods disagree on it if two put it in opposite orders, each by more than any stated margin, and it's otherwise too close to tell if one is within that margin. Signs are counted likewise. A percentage is null where the mean size is within the margin. Agreement between methods doesn't show that they're right.", "quantities": [{"quantity": "the reaction's enthalpy at 298 K, in kJ/mol", "methods_and_checks": ["Single points, in Gaussian bases, on PBE0-D3(BJ) structures, with shared vibrational and spin–orbit terms. CCSD(T) is in a triple-zeta basis, with MP2's correction to quadruple zeta. A member may never have been made. The check that follows covers only the members that are marked as within it. On 16 measured enthalpies of reductive elimination (of H2, CH4, SiH4 or a halogen, mostly from groups 13 and 14), ωB97M-V is off by a mean of 11 kJ/mol (3.7%), and passes the marks that were set beforehand."], "members": [{"member": "GaEt (X = Et)", "ωB97M-V": 112.7, "PBE0-D3(BJ)": 129.3, "r²SCAN-D4": 122.3, "ωB97M(2)": 116.5, "CCSD(T)": 112.9}, {"member": "Ga(NMe2) (X = NMe2, dimethylamido)", "ωB97M-V": 170.7, "PBE0-D3(BJ)": 185.8, "r²SCAN-D4": 186.2, "ωB97M(2)": 178.0, "CCSD(T)": 173.8}, {"member": "Ga(NEtMe) (X = NEtMe, ethylmethylamido)", "ωB97M-V": 152.1, "PBE0-D3(BJ)": 165.0, "r²SCAN-D4": 165.1, "ωB97M(2)": 159.8, "CCSD(T)": 157.7}, {"member": "Ga(NEt2) (X = NEt2, diethylamido)", "ωB97M-V": 151.3, "PBE0-D3(BJ)": 164.5, "r²SCAN-D4": 164.8, "ωB97M(2)": 158.3, "CCSD(T)": 156.6}, {"member": "Ga(OMe) (X = OMe, methoxo)", "ωB97M-V": 213.8, "PBE0-D3(BJ)": 224.3, "r²SCAN-D4": 230.2, "ωB97M(2)": 218.5, "CCSD(T)": 212.8}, {"member": "Ga(OEt) (X = OEt, ethoxo)", "ωB97M-V": 189.4, "PBE0-D3(BJ)": 197.7, "r²SCAN-D4": 202.0, "ωB97M(2)": 195.8, "CCSD(T)": 193.0}, {"member": "Ga(OiPr) (X = OiPr, isopropoxo)", "ωB97M-V": 175.8, "PBE0-D3(BJ)": 182.3, "r²SCAN-D4": 186.3, "ωB97M(2)": 183.8, "CCSD(T)": 182.4}], "agreement": {"margin": 4.0, "all methods": {"on_each_member's_sign": {"agree": 7, "disagree": 0}, "on_each_pair's_order": {"agree": 19, "disagree": 0, "too_close_to_tell": 2}}, "PBE0-D3(BJ) against ωB97M-V": {"on_each_member's_sign": {"agree": 7, "disagree": 0}, "on_each_pair's_order": {"agree": 19, "disagree": 0, "too_close_to_tell": 2}, "mean_difference": 11.9, "mean_absolute_difference_as_percent_of_the_mean_size": 7.1, "mean_absolute_difference_in_changes_between_members_as_percent_of_their_mean_size": 11.6}, "r²SCAN-D4 against ωB97M-V": {"on_each_member's_sign": {"agree": 7, "disagree": 0}, "on_each_pair's_order": {"agree": 19, "disagree": 0, "too_close_to_tell": 2}, "mean_difference": 13.0, "mean_absolute_difference_as_percent_of_the_mean_size": 7.8, "mean_absolute_difference_in_changes_between_members_as_percent_of_their_mean_size": 7.8}, "ωB97M(2) against ωB97M-V": {"on_each_member's_sign": {"agree": 7, "disagree": 0}, "on_each_pair's_order": {"agree": 20, "disagree": 0, "too_close_to_tell": 1}, "mean_difference": 6.41, "mean_absolute_difference_as_percent_of_the_mean_size": 3.9, "mean_absolute_difference_in_changes_between_members_as_percent_of_their_mean_size": 4.8}, "CCSD(T) against ωB97M-V": {"on_each_member's_sign": {"agree": 7, "disagree": 0}, "on_each_pair's_order": {"agree": 20, "disagree": 0, "too_close_to_tell": 1}, "mean_difference": 3.34, "mean_absolute_difference_as_percent_of_the_mean_size": 2.2, "mean_absolute_difference_in_changes_between_members_as_percent_of_their_mean_size": 8.9}}}, {"quantity": "the saddle point's enthalpy over the separate reactants at 298 K, in kJ/mol", "methods_and_checks": ["Single points, in Gaussian bases, on PBE0-D3(BJ) structures, with shared vibrational and spin–orbit terms. CCSD(T) is in a triple-zeta basis, with MP2's correction to quadruple zeta. A member may never have been made. The check that follows covers only the members that are marked as within it. A check on 9 measured activation energies (of β-hydride elimination from alkyls of B, Al and Ga, and of the decay of SiH4, Si2H6 and GeH4) missed its marks, as only 5 gave a saddle in PBE0. With ωB97M-V added for such saddles, 9 of the same cases give one, and ωB97M-V is off by a mean of 10 kJ/mol (6.3%), and most on Si2H6, whose saddle lies under its products. Its changes between like molecules are 83% off, and too few are clear for a verdict."], "members": [{"member": "GaEt (X = Et)", "note": "It's within the check. In enthalpy the saddle lies below the separate products, so parting those takes more than this barrier.", "ωB97M-V": 98.4, "PBE0-D3(BJ)": 90.5, "r²SCAN-D4": 74.3, "ωB97M(2)": 98.9, "CCSD(T)": 96.2}, {"member": "Ga(NMe2) (X = NMe2, dimethylamido)", "note": "In enthalpy the saddle lies below the separate products, so parting those takes more than this barrier.", "ωB97M-V": 150.2, "PBE0-D3(BJ)": 151.6, "r²SCAN-D4": 144.6, "ωB97M(2)": 155.0, "CCSD(T)": 151.6}, {"member": "Ga(NEtMe) (X = NEtMe, ethylmethylamido)", "note": "In enthalpy the saddle lies below the separate products, so parting those takes more than this barrier.", "ωB97M-V": 135.5, "PBE0-D3(BJ)": 132.0, "r²SCAN-D4": 120.9, "ωB97M(2)": 138.5, "CCSD(T)": 136.2}, {"member": "Ga(NEt2) (X = NEt2, diethylamido)", "note": "In enthalpy the saddle lies below the separate products, so parting those takes more than this barrier.", "ωB97M-V": 131.8, "PBE0-D3(BJ)": 130.4, "r²SCAN-D4": 120.0, "ωB97M(2)": 134.9, "CCSD(T)": 133.2}, {"member": "Ga(OEt) (X = OEt, ethoxo)", "note": "In enthalpy the saddle lies below the separate products, so parting those takes more than this barrier.", "ωB97M-V": 162.1, "PBE0-D3(BJ)": 168.0, "r²SCAN-D4": 169.0, "ωB97M(2)": 169.1, "CCSD(T)": 167.8}], "agreement": {"margin": 4.0, "all methods": {"on_each_member's_sign": {"agree": 5, "disagree": 0}, "on_each_pair's_order": {"agree": 9, "disagree": 0, "too_close_to_tell": 1}}, "PBE0-D3(BJ) against ωB97M-V": {"on_each_member's_sign": {"agree": 5, "disagree": 0}, "on_each_pair's_order": {"agree": 9, "disagree": 0, "too_close_to_tell": 1}, "mean_difference": -1.1, "mean_absolute_difference_as_percent_of_the_mean_size": 3.0, "mean_absolute_difference_in_changes_between_members_as_percent_of_their_mean_size": 22.3}, "r²SCAN-D4 against ωB97M-V": {"on_each_member's_sign": {"agree": 5, "disagree": 0}, "on_each_pair's_order": {"agree": 9, "disagree": 0, "too_close_to_tell": 1}, "mean_difference": -9.84, "mean_absolute_difference_as_percent_of_the_mean_size": 9.3, "mean_absolute_difference_in_changes_between_members_as_percent_of_their_mean_size": 48.7}, "ωB97M(2) against ωB97M-V": {"on_each_member's_sign": {"agree": 5, "disagree": 0}, "on_each_pair's_order": {"agree": 9, "disagree": 0, "too_close_to_tell": 1}, "mean_difference": 3.68, "mean_absolute_difference_as_percent_of_the_mean_size": 2.7, "mean_absolute_difference_in_changes_between_members_as_percent_of_their_mean_size": 10.2}, "CCSD(T) against ωB97M-V": {"on_each_member's_sign": {"agree": 5, "disagree": 0}, "on_each_pair's_order": {"agree": 9, "disagree": 0, "too_close_to_tell": 1}, "mean_difference": 1.4, "mean_absolute_difference_as_percent_of_the_mean_size": 1.7, "mean_absolute_difference_in_changes_between_members_as_percent_of_their_mean_size": 11.3}}}]}